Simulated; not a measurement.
{"material": "monolayer SnO on Mo(100)", "family": "contacts to monolayer semiconductors", "design": {"channel": "SnO", "contact": "Mo", "face": "(100)"}, "system": "monolayer SnO on Mo(100)", "channel": "SnO", "contact": "Mo", "contact_structure": "bcc", "contact_face": "(100)", "method": "One unstrained sheet on a slab of the contact, relaxed in r²SCAN+rVV10 by our DFT code, with 0.1 eV of Gaussian smearing, from a structure that the learned potential PET-MAD had chosen and relaxed. The free sheet's HSE06 band edges, with spin–orbit shifts from r²SCAN in VASP, are placed by the electrostatic potential at the sheet's innermost atoms. The values are the cells' weighted mean.", "check_against_measurements": {"summary": "Against published spectra of 18 monolayers on clean conductors (such as those of Bruix et al.), hole barriers were 0.20 eV off (root mean square, and 0.64 at worst), and the change from one channel to another 0.13 eV off, while three monolayer transistors' electron barriers (Xing et al. and Liu et al.) were 0.16 to 0.63 eV under the calculated ones. The change from one contact to another is much less sure: in those spectra it was 0.23 eV off, no better than predicting no change (0.20), and in devices, mostly of thicker flakes that were calculated as one sheet, it was 0.34 eV off against 0.42, a gain that rests on one laboratory's series, with only 5 of 14 large calculated changes measured at half their size or more. One more measured contact gave no result, as its relaxation didn't settle. A later comparison, with one spectrum each of MoSSe, WSSe, PtTe₂, phosphorene, arsenene and PbI₂ (such as that of Sakano et al.), was worse: their hole barriers were 0.38 eV off (0.73 for phosphorene), and a change of channel 0.41 eV, against 0.73 for predicting none. Beyond those, only the dichalcogenides of Mo and W, PtSe₂, InSe and GaSe were compared. The other properties, the metallic compounds and most of the other contacts weren't.", "properties": {"electron barrier": {"bar": "missed, with an error of 0.23 eV in a change of contact in spectra, against 0.20 for predicting no change, though it met the bar in devices and, over all the spectra, for a change of channel", "least_change_taken_as_resolved": "0.45 eV"}, "hole barrier": {"bar": "missed, with an error of 0.23 eV in a change of contact in spectra, against 0.20 for predicting no change, though it met the bar in devices and, over all the spectra, for a change of channel", "least_change_taken_as_resolved": "0.45 eV"}}, "failed": {"a barrier's change between two contacts, against spectra": "an error in a change of 0.23 eV, against a bar of 0.40 and 0.20 for predicting no change, though it beat that against devices"}}, "limits": "This is an ideal, clean and static contact to an undoped sheet, unlike a metal that is evaporated straight onto one. The free sheet's edges are moved rigidly, which leaves out the contact's screening of the gap and the mixing of their states. Barriers read from transistors can be far lower. Only pure Fe, Co and Ni have spin, and no charge density wave is looked for, though a contact's free top layer can relax into one. The sheet can shift one thin slab's work function by up to about 0.3 eV.", "caution": "Some of these results are doubtful; see the notes after them.", "definitions": "The electron barrier is the sheet's conduction edge less the Fermi level, and the hole barrier the Fermi level less its valence edge. The spacing is between the two facing planes of atoms. The work of separation parts the two without letting either relax.", "free_sheet": {"structure": "litharge type", "lattice_A": [3.755, 3.755], "ionisation_energy_eV": 6.131, "electron_affinity_eV": 2.143}, "values": {"electron_barrier_eV": 2.076, "hole_barrier_eV": 1.913, "work_function_of_slab_underside_eV": 3.906, "vacuum_level_change_on_adding_sheet_eV": 0.196, "rigid_work_of_separation_J_per_m2": 2.987, "spacing_between_outer_planes_A": 2.259}, "cells": [{"contact_thickness": "6 planes", "contact_strains": [-0.0062, -0.0062], "area_A2": 126.89, "weight": 0.5, "values": {"electron_barrier_eV": 2.069, "hole_barrier_eV": 1.919, "work_function_of_slab_underside_eV": 3.896, "vacuum_level_change_on_adding_sheet_eV": 0.198, "rigid_work_of_separation_J_per_m2": 3.147, "spacing_between_outer_planes_A": 2.303}, "largest_force_eV_per_A": 0.026, "structure_from_learned_potential": {"cell_A": [[11.265, 0.0, 0.0], [0.0, 11.265, 0.0], [0.0, 0.0, 26.667]], "symbols": ["Sn", "Sn", "O", "O", "Sn", "Sn", "O", "O", "Sn", "Sn", "O", "O", "Sn", "Sn", "O", "O", "Sn", "Sn", "O", "O", "Sn", "Sn", "O", "O", "Sn", "Sn", "O", "O", "Sn", "Sn", "O", "O", "Sn", "Sn", "O", "O", "Mo", "Mo", "Mo", "Mo", "Mo", "Mo", "Mo", "Mo", "Mo", "Mo", "Mo", "Mo", "Mo", "Mo", "Mo", "Mo", "Mo", "Mo", "Mo", "Mo", "Mo", "Mo", "Mo", "Mo", "Mo", "Mo", "Mo", "Mo", "Mo", "Mo", "Mo", "Mo", "Mo", "Mo", "Mo", "Mo", "Mo", "Mo", "Mo", "Mo", "Mo", "Mo", "Mo", "Mo", "Mo", "Mo", "Mo", "Mo", "Mo", "Mo", "Mo", "Mo", "Mo", "Mo", "Mo", "Mo", "Mo", "Mo", "Mo", "Mo", "Mo", "Mo", "Mo", "Mo", "Mo", "Mo", "Mo", "Mo", "Mo", "Mo", "Mo", "Mo", "Mo", "Mo", "Mo", "Mo", "Mo", "Mo"], "positions_A": [[7.48, 4.863, 18.81], [9.927, 6.582, 16.406], [7.141, 5.526, 16.751], [9.521, 4.411, 18.251], [7.64, 8.056, 19.552], [8.745, 10.269, 17.078], [7.684, 10.016, 18.864], [9.241, 7.88, 18.059], [7.372, 12.0, 19.667], [9.267, 13.94, 17.161], [7.337, 14.164, 18.172], [8.993, 12.128, 18.245], [11.182, 4.34, 19.586], [12.898, 6.482, 17.426], [11.457, 6.329, 18.952], [13.007, 4.378, 18.254], [10.898, 8.261, 19.482], [12.805, 10.014, 17.062], [10.79, 10.344, 17.692], [12.697, 8.476, 18.384], [10.992, 11.796, 19.297], [13.064, 13.697, 17.252], [11.191, 13.624, 18.217], [13.078, 11.686, 18.281], [14.78, 4.423, 19.527], [16.384, 6.279, 16.995], [14.68, 6.524, 18.5], [16.399, 4.507, 18.158], [15.404, 8.171, 19.637], [16.119, 9.942, 16.411], [15.24, 9.837, 18.348], [17.113, 7.515, 18.53], [15.0, 11.703, 19.491], [16.704, 13.757, 17.271], [14.806, 13.685, 18.437], [16.894, 12.127, 18.512], [0.906, 6.933, 14.765], [2.603, 9.547, 14.653], [-0.022, -0.017, 14.687], [1.738, 2.612, 14.574], [3.452, 5.264, 14.697], [5.186, 7.802, 14.656], [7.051, 10.41, 14.747], [4.335, 0.89, 14.714], [6.013, 3.419, 14.681], [7.652, 5.984, 14.862], [9.516, 8.707, 14.642], [8.708, 1.763, 14.636], [10.372, 4.362, 14.707], [0.423, 9.096, 13.247], [2.169, 0.426, 13.263], [10.835, 2.149, 13.238], [1.275, 4.786, 13.271], [3.042, 7.359, 13.257], [4.778, 9.985, 13.214], [6.488, 1.309, 13.278], [3.895, 3.059, 13.251], [5.632, 5.625, 13.241], [7.36, 8.23, 13.286], [9.112, 10.842, 13.208], [8.235, 3.917, 13.284], [9.943, 6.496, 13.254], [0.0, 0.0, 11.577], [1.733, 2.6, 11.577], [10.398, 4.332, 11.577], [0.866, 6.932, 11.577], [2.6, 9.532, 11.577], [4.332, 0.866, 11.577], [6.066, 3.466, 11.577], [3.466, 5.199, 11.577], [5.199, 7.799, 11.577], [6.932, 10.398, 11.577], [8.665, 1.733, 11.577], [7.799, 6.066, 11.577], [9.532, 8.665, 11.577], [10.831, 2.166, 10.068], [1.3, 4.766, 10.068], [9.965, 6.499, 10.068], [0.433, 9.098, 10.068], [2.166, 0.433, 10.068], [3.899, 3.033, 10.068], [5.632, 5.632, 10.068], [3.033, 7.365, 10.068], [4.766, 9.965, 10.068], [6.499, 1.3, 10.068], [8.232, 3.899, 10.068], [7.365, 8.232, 10.068], [9.098, 10.831, 10.068], [10.398, 4.332, 8.368], [0.866, 6.932, 8.368], [9.532, 8.665, 8.368], [0.0, 0.0, 8.368], [1.733, 2.6, 8.368], [3.466, 5.199, 8.368], [5.199, 7.799, 8.368], [2.6, 9.532, 8.368], [4.332, 0.866, 8.368], [6.066, 3.466, 8.368], [7.799, 6.066, 8.368], [6.932, 10.398, 8.368], [8.665, 1.733, 8.368], [9.965, 6.499, 7.0], [0.433, 9.098, 7.0], [9.098, 10.831, 7.0], [10.831, 2.166, 7.0], [1.3, 4.766, 7.0], [3.033, 7.365, 7.0], [4.766, 9.965, 7.0], [2.166, 0.433, 7.0], [3.899, 3.033, 7.0], [5.632, 5.632, 7.0], [7.365, 8.232, 7.0], [6.499, 1.3, 7.0], [8.232, 3.899, 7.0]]}, "structure_after_dft": {"cell_A": [[11.265, 0.0, 0.0], [0.0, 11.265, 0.0], [0.0, 0.0, 26.667]], "symbols": ["Sn", "Sn", "O", "O", "Sn", "Sn", "O", "O", "Sn", "Sn", "O", "O", "Sn", "Sn", "O", "O", "Sn", "Sn", "O", "O", "Sn", "Sn", "O", "O", "Sn", "Sn", "O", "O", "Sn", "Sn", "O", "O", "Sn", "Sn", "O", "O", "Mo", "Mo", "Mo", "Mo", "Mo", "Mo", "Mo", "Mo", "Mo", "Mo", "Mo", "Mo", "Mo", "Mo", "Mo", "Mo", "Mo", "Mo", "Mo", "Mo", "Mo", "Mo", "Mo", "Mo", "Mo", "Mo", "Mo", "Mo", "Mo", "Mo", "Mo", "Mo", "Mo", "Mo", "Mo", "Mo", "Mo", "Mo", "Mo", "Mo", "Mo", "Mo", "Mo", "Mo", "Mo", "Mo", "Mo", "Mo", "Mo", "Mo", "Mo", "Mo", "Mo", "Mo", "Mo", "Mo", "Mo", "Mo", "Mo", "Mo", "Mo", "Mo", "Mo", "Mo", "Mo", "Mo", "Mo", "Mo", "Mo", "Mo", "Mo", "Mo", "Mo", "Mo", "Mo", "Mo", "Mo", "Mo"], "positions_A": [[7.558, 4.472, 18.592], [9.798, 6.843, 16.543], [6.996, 4.824, 16.417], [9.596, 3.926, 18.205], [7.583, 7.661, 19.72], [8.248, 9.884, 16.898], [7.512, 9.531, 18.809], [9.348, 7.261, 18.601], [7.376, 11.492, 19.673], [9.314, 13.421, 17.173], [7.316, 13.738, 18.123], [8.936, 11.578, 18.175], [11.216, 3.816, 19.604], [12.756, 6.068, 17.429], [11.695, 5.828, 19.192], [12.985, 3.913, 18.204], [11.01, 7.628, 19.906], [13.21, 9.489, 17.159], [11.144, 10.73, 16.749], [12.408, 8.19, 18.452], [10.994, 11.124, 18.945], [13.108, 13.2, 17.276], [11.203, 13.104, 18.3], [13.18, 11.258, 18.32], [14.773, 4.066, 19.445], [16.331, 6.023, 16.922], [14.619, 6.24, 18.366], [16.28, 4.154, 17.988], [15.43, 7.766, 19.608], [16.148, 9.939, 16.331], [15.158, 9.439, 18.323], [17.155, 7.088, 18.532], [15.014, 11.333, 19.585], [16.676, 13.343, 17.255], [14.816, 13.276, 18.536], [16.879, 11.715, 18.572], [0.833, 6.866, 14.787], [2.628, 9.555, 14.601], [-0.036, -0.071, 14.939], [1.701, 2.438, 14.593], [3.455, 5.138, 14.641], [5.262, 7.755, 14.621], [6.953, 10.472, 14.6], [4.428, 1.023, 14.72], [6.134, 3.658, 14.802], [7.79, 5.879, 14.855], [9.483, 8.689, 14.622], [8.834, 1.704, 14.57], [10.255, 4.444, 14.695], [0.421, 9.08, 13.249], [2.182, 0.428, 13.217], [10.842, 2.174, 13.189], [1.277, 4.764, 13.274], [3.05, 7.343, 13.255], [4.772, 9.969, 13.203], [6.486, 1.322, 13.246], [3.871, 3.041, 13.23], [5.606, 5.595, 13.21], [7.365, 8.226, 13.213], [9.111, 10.84, 13.201], [8.239, 3.899, 13.225], [9.976, 6.497, 13.237], [0.0, 0.0, 11.579], [1.733, 2.6, 11.579], [10.398, 4.332, 11.579], [0.866, 6.932, 11.579], [2.6, 9.532, 11.579], [4.332, 0.866, 11.579], [6.066, 3.466, 11.579], [3.466, 5.199, 11.579], [5.199, 7.799, 11.579], [6.932, 10.398, 11.579], [8.665, 1.733, 11.579], [7.799, 6.066, 11.579], [9.532, 8.665, 11.579], [10.831, 2.166, 10.076], [1.3, 4.766, 10.076], [9.965, 6.499, 10.076], [0.433, 9.098, 10.076], [2.166, 0.433, 10.076], [3.899, 3.033, 10.076], [5.632, 5.632, 10.076], [3.033, 7.365, 10.076], [4.766, 9.965, 10.076], [6.499, 1.3, 10.076], [8.232, 3.899, 10.076], [7.365, 8.232, 10.076], [9.098, 10.831, 10.076], [10.398, 4.332, 8.416], [0.866, 6.932, 8.416], [9.532, 8.665, 8.416], [0.0, 0.0, 8.416], [1.733, 2.6, 8.416], [3.466, 5.199, 8.416], [5.199, 7.799, 8.416], [2.6, 9.532, 8.416], [4.332, 0.866, 8.416], [6.066, 3.466, 8.416], [7.799, 6.066, 8.416], [6.932, 10.398, 8.416], [8.665, 1.733, 8.416], [9.965, 6.499, 7.036], [0.433, 9.098, 7.036], [9.098, 10.831, 7.036], [10.831, 2.166, 7.036], [1.3, 4.766, 7.036], [3.033, 7.365, 7.036], [4.766, 9.965, 7.036], [2.166, 0.433, 7.036], [3.899, 3.033, 7.036], [5.632, 5.632, 7.036], [7.365, 8.232, 7.036], [6.499, 1.3, 7.036], [8.232, 3.899, 7.036]]}}, {"contact_thickness": "7 planes", "contact_strains": [-0.0062, -0.0062], "area_A2": 126.89, "weight": 0.5, "values": {"electron_barrier_eV": 2.082, "hole_barrier_eV": 1.906, "work_function_of_slab_underside_eV": 3.916, "vacuum_level_change_on_adding_sheet_eV": 0.194, "rigid_work_of_separation_J_per_m2": 2.827, "spacing_between_outer_planes_A": 2.216}, "largest_force_eV_per_A": 0.018, "structure_from_learned_potential": {"cell_A": [[11.265, 0.0, 0.0], [0.0, 11.265, 0.0], [0.0, 0.0, 28.264]], "symbols": ["Sn", "Sn", "O", "O", "Sn", "Sn", "O", "O", "Sn", "Sn", "O", "O", "Sn", "Sn", "O", "O", "Sn", "Sn", "O", "O", "Sn", "Sn", "O", "O", "Sn", "Sn", "O", "O", "Sn", "Sn", "O", "O", "Sn", "Sn", "O", "O", "Mo", "Mo", "Mo", "Mo", "Mo", "Mo", "Mo", "Mo", "Mo", "Mo", "Mo", "Mo", "Mo", "Mo", "Mo", "Mo", "Mo", "Mo", "Mo", "Mo", "Mo", "Mo", "Mo", "Mo", "Mo", "Mo", "Mo", "Mo", "Mo", "Mo", "Mo", "Mo", "Mo", "Mo", "Mo", "Mo", "Mo", "Mo", "Mo", "Mo", "Mo", "Mo", "Mo", "Mo", "Mo", "Mo", "Mo", "Mo", "Mo", "Mo", "Mo", "Mo", "Mo", "Mo", "Mo", "Mo", "Mo", "Mo", "Mo", "Mo", "Mo", "Mo", "Mo", "Mo", "Mo", "Mo", "Mo", "Mo", "Mo", "Mo", "Mo", "Mo", "Mo", "Mo", "Mo", "Mo", "Mo", "Mo", "Mo", "Mo", "Mo", "Mo", "Mo", "Mo", "Mo", "Mo", "Mo", "Mo", "Mo", "Mo", "Mo"], "positions_A": [[3.747, 4.358, 21.19], [5.422, 5.5, 18.007], [3.657, 6.161, 20.095], [5.694, 4.321, 20.213], [4.078, 8.216, 20.592], [5.648, 10.424, 18.634], [3.868, 10.448, 19.697], [5.168, 8.321, 18.556], [3.796, 12.019, 21.128], [5.822, 13.859, 18.916], [3.772, 13.778, 19.848], [5.892, 12.177, 20.102], [7.757, 4.743, 20.676], [10.074, 6.635, 18.18], [7.329, 6.133, 18.674], [9.817, 4.687, 19.257], [7.285, 7.755, 20.3], [9.143, 10.778, 17.98], [6.945, 9.814, 20.184], [9.307, 7.815, 19.863], [7.55, 11.521, 21.264], [9.476, 13.892, 18.645], [7.817, 14.128, 19.835], [9.176, 11.687, 19.923], [11.206, 4.545, 20.946], [13.305, 6.326, 18.803], [11.628, 6.512, 20.078], [13.053, 4.297, 19.904], [10.941, 8.225, 21.142], [13.056, 10.175, 18.8], [11.397, 9.939, 20.002], [13.549, 8.306, 19.564], [11.072, 11.787, 21.088], [13.094, 13.735, 18.863], [11.104, 13.659, 19.889], [13.067, 11.974, 20.064], [0.876, 6.903, 16.311], [2.572, 9.554, 16.216], [0.094, 0.002, 16.308], [1.736, 2.586, 16.181], [3.374, 5.248, 16.305], [5.154, 7.929, 16.515], [6.974, 10.442, 16.25], [4.382, 0.858, 16.304], [6.032, 3.386, 16.296], [7.771, 6.104, 16.45], [9.555, 8.638, 16.28], [8.699, 1.736, 16.241], [10.334, 4.362, 16.328], [0.446, 9.098, 14.837], [2.202, 0.438, 14.813], [10.825, 2.161, 14.834], [1.256, 4.768, 14.828], [3.057, 7.358, 14.846], [4.77, 9.948, 14.848], [6.493, 1.287, 14.814], [3.9, 3.051, 14.829], [5.642, 5.66, 14.885], [7.351, 8.212, 14.923], [9.123, 10.822, 14.774], [8.222, 3.928, 14.865], [9.94, 6.483, 14.821], [0.0, 0.0, 13.197], [1.733, 2.6, 13.197], [10.398, 4.332, 13.197], [0.866, 6.932, 13.197], [2.6, 9.532, 13.197], [4.332, 0.866, 13.197], [6.066, 3.466, 13.197], [3.466, 5.199, 13.197], [5.199, 7.799, 13.197], [6.932, 10.398, 13.197], [8.665, 1.733, 13.197], [7.799, 6.066, 13.197], [9.532, 8.665, 13.197], [10.831, 2.166, 11.628], [1.3, 4.766, 11.628], [9.965, 6.499, 11.628], [0.433, 9.098, 11.628], [2.166, 0.433, 11.628], [3.899, 3.033, 11.628], [5.632, 5.632, 11.628], [3.033, 7.365, 11.628], [4.766, 9.965, 11.628], [6.499, 1.3, 11.628], [8.232, 3.899, 11.628], [7.365, 8.232, 11.628], [9.098, 10.831, 11.628], [10.398, 4.332, 10.048], [0.866, 6.932, 10.048], [9.532, 8.665, 10.048], [0.0, 0.0, 10.048], [1.733, 2.6, 10.048], [3.466, 5.199, 10.048], [5.199, 7.799, 10.048], [2.6, 9.532, 10.048], [4.332, 0.866, 10.048], [6.066, 3.466, 10.048], [7.799, 6.066, 10.048], [6.932, 10.398, 10.048], [8.665, 1.733, 10.048], [9.965, 6.499, 8.382], [0.433, 9.098, 8.382], [9.098, 10.831, 8.382], [10.831, 2.166, 8.382], [1.3, 4.766, 8.382], [3.033, 7.365, 8.382], [4.766, 9.965, 8.382], [2.166, 0.433, 8.382], [3.899, 3.033, 8.382], [5.632, 5.632, 8.382], [7.365, 8.232, 8.382], [6.499, 1.3, 8.382], [8.232, 3.899, 8.382], [9.532, 8.665, 7.0], [0.0, 0.0, 7.0], [8.665, 1.733, 7.0], [10.398, 4.332, 7.0], [0.866, 6.932, 7.0], [2.6, 9.532, 7.0], [4.332, 0.866, 7.0], [1.733, 2.6, 7.0], [3.466, 5.199, 7.0], [5.199, 7.799, 7.0], [6.932, 10.398, 7.0], [6.066, 3.466, 7.0], [7.799, 6.066, 7.0]]}, "structure_after_dft": {"cell_A": [[11.265, 0.0, 0.0], [0.0, 11.265, 0.0], [0.0, 0.0, 28.264]], "symbols": ["Sn", "Sn", "O", "O", "Sn", "Sn", "O", "O", "Sn", "Sn", "O", "O", "Sn", "Sn", "O", "O", "Sn", "Sn", "O", "O", "Sn", "Sn", "O", "O", "Sn", "Sn", "O", "O", "Sn", "Sn", "O", "O", "Sn", "Sn", "O", "O", "Mo", "Mo", "Mo", "Mo", "Mo", "Mo", "Mo", "Mo", "Mo", "Mo", "Mo", "Mo", "Mo", "Mo", "Mo", "Mo", "Mo", "Mo", "Mo", "Mo", "Mo", "Mo", "Mo", "Mo", "Mo", "Mo", "Mo", "Mo", "Mo", "Mo", "Mo", "Mo", "Mo", "Mo", "Mo", "Mo", "Mo", "Mo", "Mo", "Mo", "Mo", "Mo", "Mo", "Mo", "Mo", "Mo", "Mo", "Mo", "Mo", "Mo", "Mo", "Mo", "Mo", "Mo", "Mo", "Mo", "Mo", "Mo", "Mo", "Mo", "Mo", "Mo", "Mo", "Mo", "Mo", "Mo", "Mo", "Mo", "Mo", "Mo", "Mo", "Mo", "Mo", "Mo", "Mo", "Mo", "Mo", "Mo", "Mo", "Mo", "Mo", "Mo", "Mo", "Mo", "Mo", "Mo", "Mo", "Mo", "Mo", "Mo", "Mo"], "positions_A": [[3.797, 4.697, 21.1], [5.304, 5.534, 17.972], [3.57, 6.443, 19.861], [5.77, 4.704, 20.011], [3.806, 8.548, 20.21], [5.646, 10.66, 18.538], [3.666, 10.946, 19.312], [5.153, 8.588, 18.572], [3.734, 12.239, 21.021], [5.94, 14.006, 18.956], [3.838, 14.086, 19.912], [5.901, 12.266, 20.056], [7.644, 4.786, 21.145], [9.998, 6.516, 18.086], [7.001, 6.758, 18.084], [9.438, 5.117, 19.802], [7.261, 7.852, 19.944], [9.182, 11.014, 18.0], [6.868, 9.888, 20.112], [9.284, 8.089, 19.34], [7.548, 11.518, 21.262], [9.354, 14.413, 18.702], [7.799, 14.237, 20.077], [9.276, 11.522, 20.058], [11.184, 4.874, 21.175], [13.094, 6.457, 18.758], [11.758, 6.865, 20.343], [12.988, 4.559, 20.027], [10.596, 8.477, 21.029], [12.792, 10.684, 18.719], [11.746, 10.085, 20.388], [13.637, 8.66, 18.585], [11.032, 12.082, 21.216], [12.967, 14.076, 18.921], [10.947, 14.062, 19.955], [12.94, 12.396, 20.17], [0.809, 6.797, 16.265], [2.603, 9.17, 16.418], [0.179, -0.021, 16.336], [1.841, 2.45, 16.232], [3.302, 5.174, 16.23], [5.187, 8.062, 16.481], [7.052, 10.438, 16.234], [4.298, 1.06, 16.292], [6.029, 3.375, 16.304], [7.797, 6.131, 16.328], [9.527, 8.729, 16.288], [8.732, 1.868, 16.282], [10.212, 4.375, 16.226], [0.448, 9.08, 14.831], [2.202, 0.383, 14.778], [10.852, 2.15, 14.794], [1.262, 4.742, 14.76], [3.05, 7.343, 14.793], [4.751, 9.95, 14.828], [6.497, 1.279, 14.781], [3.897, 3.051, 14.764], [5.618, 5.656, 14.812], [7.364, 8.25, 14.81], [9.141, 10.847, 14.775], [8.2, 3.91, 14.758], [9.935, 6.512, 14.752], [0.0, 0.0, 13.21], [1.733, 2.6, 13.21], [10.398, 4.332, 13.21], [0.866, 6.932, 13.21], [2.6, 9.532, 13.21], [4.332, 0.866, 13.21], [6.066, 3.466, 13.21], [3.466, 5.199, 13.21], [5.199, 7.799, 13.21], [6.932, 10.398, 13.21], [8.665, 1.733, 13.21], [7.799, 6.066, 13.21], [9.532, 8.665, 13.21], [10.831, 2.166, 11.634], [1.3, 4.766, 11.634], [9.965, 6.499, 11.634], [0.433, 9.098, 11.634], [2.166, 0.433, 11.634], [3.899, 3.033, 11.634], [5.632, 5.632, 11.634], [3.033, 7.365, 11.634], [4.766, 9.965, 11.634], [6.499, 1.3, 11.634], [8.232, 3.899, 11.634], [7.365, 8.232, 11.634], [9.098, 10.831, 11.634], [10.398, 4.332, 10.069], [0.866, 6.932, 10.069], [9.532, 8.665, 10.069], [0.0, 0.0, 10.069], [1.733, 2.6, 10.069], [3.466, 5.199, 10.069], [5.199, 7.799, 10.069], [2.6, 9.532, 10.069], [4.332, 0.866, 10.069], [6.066, 3.466, 10.069], [7.799, 6.066, 10.069], [6.932, 10.398, 10.069], [8.665, 1.733, 10.069], [9.965, 6.499, 8.449], [0.433, 9.098, 8.449], [9.098, 10.831, 8.449], [10.831, 2.166, 8.449], [1.3, 4.766, 8.449], [3.033, 7.365, 8.449], [4.766, 9.965, 8.449], [2.166, 0.433, 8.449], [3.899, 3.033, 8.449], [5.632, 5.632, 8.449], [7.365, 8.232, 8.449], [6.499, 1.3, 8.449], [8.232, 3.899, 8.449], [9.532, 8.665, 7.055], [0.0, 0.0, 7.055], [8.665, 1.733, 7.055], [10.398, 4.332, 7.055], [0.866, 6.932, 7.055], [2.6, 9.532, 7.055], [4.332, 0.866, 7.055], [1.733, 2.6, 7.055], [3.466, 5.199, 7.055], [5.199, 7.799, 7.055], [6.932, 10.398, 7.055], [6.066, 3.466, 7.055], [7.799, 6.066, 7.055]]}}], "notes_on_the_results": {"notes": ["in the first cell, the atoms of the sheet's lowest plane lie from 1.64 to 2.73 Å over the contact's top plane, and the barriers are means over places that differ by up to 0.40 eV", "in the second cell, the atoms of the sheet's lowest plane lie from 1.67 to 2.65 Å over the contact's top plane, and the barriers are means over places that differ by up to 0.44 eV", "a bond in the sheet has changed by over 10%, so the barriers only say where the free sheet's edges would lie"]}, "run_times": ["starting structure from the learned potential PET-MAD, 2 runs (114 to 127 atoms): 167 to 176 s each on 16 vCPUs (AMD EPYC).", "r²SCAN+rVV10 relaxation in our DFT code, 4 runs (114 to 127 atoms): 733 to 3,611 s each on 60 vCPUs (AMD EPYC, Intel Xeon).", "r²SCAN+rVV10 single point in our DFT code, 2 runs (114 to 127 atoms): 196 to 296 s each on 60 vCPUs (AMD EPYC).", "r²SCAN+rVV10 single points on the whole and its two parts in our DFT code, 2 runs (114 to 127 atoms): 294 to 339 s each on 60 vCPUs (AMD EPYC)."]}